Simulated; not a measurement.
{"material": "amorphous Zn₇₄In₂₆ oxide", "family": "amorphous oxide semiconductors", "design": {"base": "Zn", "second": "In", "second_percent": 26, "third": null, "third_percent": 0, "fourth": null, "fourth_percent": 0}, "nominal_atomic_percent": {"In": 12.21, "O": 53.05, "Zn": 34.74}, "method": "The learned potential PET-MAD-S 1.6 cooled 6 melts of about 98 atoms (starting temperature 2800 to 3400 K) at 62 to 75 K/ps, with its pressure corrected to DFT's, to 45% of their starting temperature, and then to 300 K in a few ps. r²SCAN+rVV10 then relaxed each glass's atoms and volume at 0 K. Springs kept the hot anions from pairing. So fast a quench leaves more disorder than a real glass has, and the composition may really crystallise or unmix. VASP then calculated the cells in r²SCAN+rVV10 at one k-point, without spin. A cell counts as relaxed if no force is over 0.15 eV/Å. A learned potential proposes how the ions follow a strain or a field, and directions in which it slides are pinned. That can leave one cell's modulus a fifth too high. The moduli are Voigt's averages, an upper bound. Neighbours are counted within 1.32 times the cation's usual distance to its three nearest anions, and their means are over the cations. The mean bond length averages each kind of bond's median. The formation energy is from the elements' crystals and molecules, whose runs had their own cutoff and k-meshes, with no correction. The electrons' responses are plain r²SCAN's. ε∞ is from our DFT code, by perturbation theory on a 3×3×3 mesh, with the cells as VASP had relaxed them. The ions' part of κ is VASP's, with Born charges from a finite field at one k-point. The spectrum is VASP's, of independent electrons on a 3×3×3 mesh, with the empty bands raised by HSE06's shift. Tauc's line is fitted where α is 30,000 to 200,000 per cm, and no gap is given where it ends well below the cells' lowest transitions. The index is at 633 nm, from our DFT code's ε∞, with that spectrum's dispersion.", "check_against_measurements": {"summary": "Against measurements on dense films and bulk glasses of oxides and oxynitrides, this method's mean error, and its root-mean-square error in a change, were: density 1% low and 5% (45 cases); Young's modulus 18% low and 21% (29 cases); index 1% high and 3% (34 cases); dielectric constant κ 3% low and 37% (76 cases); Tauc gap 13% low and 23% (31 cases, and 1 with no value). Over amorphous materials of all sorts, they were 1% high and 2% for 50 bond lengths, and 1% high and 13% for 53 coordination numbers. No formation energy or thermal conductivity was compared. Those cases had ε∞ from VASP's finite field at one k-point, so the index and κ with our DFT code's ε∞ haven't been compared with measurements.", "properties": {"density": {"bar": "met", "least_change_taken_as_resolved": "12%"}, "Young's modulus": {"bar": "missed, with an error in a change of 21% (23% among films), against a bar of 11% and 64% for predicting no change", "least_change_taken_as_resolved": "26%"}, "refractive index": {"bar": "missed, with an error in a change of 4.1% among films, against a bar of 3.5% and 19% for predicting no change", "least_change_taken_as_resolved": "7%"}, "dielectric constant κ": {"bar": "missed, with an error in a change of 37% (45% among films), against a bar of 15% and 90% for predicting no change", "least_change_taken_as_resolved": "57%"}, "mean bond length": {"bar": "missed, with an error in a change of 2.7% among films, against a bar of 2% and 22% for predicting no change", "least_change_taken_as_resolved": "4%"}, "mean coordination number": {"bar": "missed, with an error in a change of 13% (15% among films), against a bar of 10% and 69% for predicting no change", "least_change_taken_as_resolved": "17%"}}}, "density_g_per_cm3": {"mean": 6.003, "standard_error": 0.051, "cells": 6}, "youngs_modulus_gpa": {"mean": 93.838, "standard_error": 2.67, "cells": 6}, "refractive_index": {"mean": 2.216, "standard_error": 0.008, "cells": 4}, "static_dielectric_constant": {"mean": 14.678, "standard_error": 0.872, "cells": 4}, "mean_coordination": {"mean": 4.48, "standard_error": 0.04, "cells": 6}, "mean_bond_length_angstrom": {"mean": 2.038, "standard_error": 0.003, "cells": 6}, "formation_energy_ev_per_atom": {"mean": -1.591, "standard_error": 0.006, "cells": 6}, "reuss_lower_bound_on_youngs_modulus_gpa": 86.745, "neighbours": {"In": {"O": {"number": 5.319, "median_distance_angstrom": 2.148}}, "O": {"In": {"number": 1.224, "median_distance_angstrom": 2.148}, "Zn": {"number": 2.741, "median_distance_angstrom": 1.989}}, "Zn": {"O": {"number": 4.185, "median_distance_angstrom": 1.989}}}, "notes_on_the_results": {"remarks": ["HSE06's highest filled and lowest empty levels at Γ, which may be a defect's, lie 2.07, 2.29, 2.11, 2.16 eV apart in the cells. It puts the six levels on each side of the gap 1.21 eV further apart, on average, than r²SCAN does.", "No Tauc gap is given, since the fitted line ends below the cells' lowest transitions.", "The cells' own indices are 2.197, 2.208, 2.235, 2.224, and those cells' mean density is 5.937 g/cm³."]}, "run_times": ["r²SCAN response to a field in our DFT code, 4 runs (98 to 100 atoms): 28 to 38 s each on one H100."]}